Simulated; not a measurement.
{"formula": "Sc4Ru3Sn", "space_group": "R-3m", "property": "Bader charges", "method": {"name": "r²SCAN, with Bader's analysis of the density", "program": "our DFT code", "known_error": "In our tests on over 100 crystals, our DFT code's and VASP's mean charges of an element differed by 0.01 e in the median, and by about 0.3 e at most, in perchlorates, where our DFT code's match a calculation with all the electrons."}, "notes": ["Sites are numbered by element in the order of the structure's list, and are given only where an element's atoms differ by 0.05 e or more.", "A Bader charge is not an oxidation state: in a salt it's usually smaller, and in an alloy it also counts how the atoms share the space.", "Our own script averages the atoms' charges, and gives any maximum of the density on a bond between two like atoms of a non-metal or metalloid to those atoms.", "Electrons between the atoms, as in an electride, count as an atom's unless the density has a maximum there.", "The values leave out spin–orbit coupling."], "values": {"mean_charges_e": {"Sc": 1.49, "Ru": -1.6, "Sn": -1.13}, "charges_of_unlike_sites_e": {"Sc1": 1.46, "Sc2": 1.51}, "mean_basin_volumes_Å3": {"Sc": 10.5, "Ru": 24.2, "Sn": 26.4}}, "structure": {"cell": {"a": 4.617, "c": 22.905}, "sites": [["Sc", "6c", 0, 0, 0.1161], ["Sc", "6c", 0, 0, 0.3694], ["Ru", "3a", 0, 0, 0], ["Ru", "6c", 0, 0, 0.2489], ["Sn", "3b", 0, 0, 0.5]], "relaxed_in": "r²SCAN", "starting_structure": "a calculated one from the Alexandria database"}, "ground_state": {"method": "r²SCAN", "program": "our DFT code", "energy_above_hull_meV_per_atom": 7, "magnetic_order": "none"}, "run_times": {"this_property": ["Our DFT code, r²SCAN single point with Bader charges (8 atoms, 784 k-points): 20 s on 4 vCPUs (AMD EPYC)."]}}